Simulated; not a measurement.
{"formula": "ZrOSCl6", "space_group": "P2_1/c", "property": "refractive index and optical absorption", "method": {"name": "r²SCAN+rVV10 by independent particles, moved to HSE06's gap, without excitons, local fields, phonons or spin–orbit coupling", "program": "dft", "known_error": "In our tests on three crystals of molecules or rare-gas atoms the refractive index was 6 to 9% too high, partly because their relaxed cells are denser than the measured ones."}, "notes": ["The onsets rest on HSE06's gap, which is too narrow in such crystals, and leave out excitons, which lower a real edge and so take back much of that error, or reverse it. In our two tests, that gap lay 0.3 and 0.4 eV above the measured edge of absorption.", "The remaining notes are on the crystal's structure and ground state.", "A real form can lie above another if it is made at high pressure or temperature. DFT can also misrank two forms, as r²SCAN puts rutile above anatase, and hcp Co above bcc.", "Another structure of this formula may hold other molecules, as an isomer does, and then isn't a form of the same compound.", "In a crystal of molecules, the gap in r²SCAN+rVV10 was typically 35 to 45% narrower than by G₀W₀ in our tests."], "caution": "The crystal's structure or ground state is in some doubt; see the notes after the results.", "structure": {"cell": {"a": 7.037, "b": 23.563, "c": 6.645, "beta": 115.11}, "sites": [["Zr", "4e", 0.1588, 0.0703, 0.0027], ["O", "4e", 0.1727, 0.5952, 0.7372], ["S", "4e", 0.3394, 0.6297, 0.9042], ["Cl", "4e", 0.0396, 0.5243, 0.2874], ["Cl", "4e", 0.1769, 0.1575, 0.1892], ["Cl", "4e", 0.2236, 0.6561, 0.1254], ["Cl", "4e", 0.2752, 0.1033, 0.7386], ["Cl", "4e", 0.3314, 0.7067, 0.753], ["Cl", "4e", 0.477, 0.0299, 0.256]], "relaxed_in": "r²SCAN+rVV10", "starting_structure": "a measured one from the Crystallography Open Database"}, "values": {"refractive_index_at_long_wavelengths": 1.82, "electronic_permittivity": 3.31, "refractive_index_at_589_nm": 1.87, "refractive_index_at_589_nm_by_polarisation": {"at 35° from a": 1.76, "along b": 1.91, "at 10° from c": 1.94}, "birefringence_at_long_wavelengths": 0.161, "birefringence_at_589_nm": 0.181, "abbe_number": 24, "onset_of_direct_absorption_at_1_per_μm_eV": 4.57, "onset_above_band_gap_eV": 0.12, "onset_of_direct_absorption_at_10_per_μm_eV": 4.86, "direct_absorption_at_589_nm_per_μm": 0, "efficiency_of_an_ideal_solar_cell_0.5_μm_thick_by_direct_absorption_percent": 0.0}, "ground_state": {"method": "r²SCAN+rVV10", "program": "dft", "energy_above_hull_meV_per_atom": 14, "magnetic_order": "none"}, "notes_on_the_results": {"notes": ["Every transition is moved up by 0.92 eV, which makes the least direct gap 4.45 eV, as in HSE06. That is also its band gap.", "The transition across r²SCAN+rVV10's least direct gap, at Γ, is weak: its Kane energy 2|p|²/m is 0.02 eV, as a mean over polarisations. Several states lie at each end, and the Kane energy is summed over those at one end. The first transition at that point whose mean Kane energy is 1 eV or more lies 0.92 eV higher.", "Some polarisation reaches 1 per μm at 4.53 eV, and at 4.67 eV all of them do, a spread of 0.14 eV. The first polarisation lies at 49° from c and the last at 23° from a, 89° apart.", "Up to 11 eV, the mean ε₂, smoothed by 0.1 eV, has peaks of 5.2 at 5.6 eV, 2.5 at 7.5 eV, 3.6 at 8.5 eV and 1.6 at 10.0 eV.", "The remaining notes are on the crystal's structure and ground state.", "The crystal's relaxation moved far from the starting structure.", "Its cell's b ends 9% longer than in the measured structure from which it began, which is beyond the usual error.", "The crystal lies 14 meV per atom above another structure of this formula, one from the Materials Project in space group P2_1/c too but with its atoms arranged differently."]}, "run_times": {"this_property": ["HSE06 single point with band energies (36 atoms, 9 k-points, bands at 8 k-points): 55 s on 32 vCPUs (AMD EPYC).", "r²SCAN+rVV10 single point with independent-particle optics (36 atoms, 20 k-points, 329 bands, k·p interpolation between the k-points): 95 s on 16 vCPUs (AMD EPYC).", "r²SCAN+rVV10 single point with independent-particle optics (36 atoms, 20 k-points, 1 k-point for the optics, 106 empty bands): 46 s on 16 vCPUs (AMD EPYC).", "Together these used 67 vCPU-minutes."]}}